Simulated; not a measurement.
{"formula": "Rh5ZnB2", "space_group": "Immm", "property": "Bader charges", "method": {"name": "r²SCAN, with Bader's analysis of the density", "program": "our DFT code", "known_error": "In our tests on over 100 crystals, our DFT code's and VASP's mean charges of an element differed by 0.01 e in the median, and by about 0.3 e at most, in perchlorates, where our DFT code's match a calculation with all the electrons."}, "notes": ["Sites are numbered by element in the order of the structure's list, and are given only where an element's atoms differ by 0.05 e or more.", "A Bader charge is not an oxidation state: in a salt it's usually smaller, and in an alloy it also counts how the atoms share the space.", "Our own script averages the atoms' charges, and gives any maximum of the density on a bond between two like atoms of a non-metal or metalloid to those atoms.", "Electrons between the atoms, as in an electride, count as an atom's unless the density has a maximum there."], "values": {"mean_charges_e": {"Rh": -0.17, "Zn": 0.42, "B": 0.23}, "charges_of_unlike_sites_e": {"Rh1": -0.08, "Rh2": -0.2}, "mean_basin_volumes_Å3": {"Rh": 14.6, "Zn": 11.8, "B": 6.2}}, "structure": {"cell": {"a": 2.837, "b": 5.563, "c": 12.304}, "sites": [["Rh", "2a", 0, 0, 0], ["Rh", "8l", 0, 0.2537, 0.3474], ["Zn", "2d", 0.5, 0, 0.5], ["B", "4i", 0, 0, 0.2159]], "relaxed_in": "r²SCAN", "starting_structure": "a calculated one from the Alexandria database"}, "ground_state": {"method": "r²SCAN", "program": "our DFT code", "energy_above_hull_meV_per_atom": 28, "magnetic_order": "none"}, "run_times": {"this_property": ["Our DFT code, r²SCAN single point with Bader charges (8 atoms, 960 k-points): 30 s on 4 vCPUs (AMD EPYC)."]}}